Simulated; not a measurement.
{"series": "Capture at the (+1/0) level of Zn_Ga in β-Ga₂O₃, alone and with a neighbouring defect", "what_changes": "the neighbour", "about": "These values are gathered from the members' own records, and the series may have further members that aren't given here. A pair of members is compared in the methods that have both. The methods disagree on it if two put it in opposite orders, each by more than any stated margin, and it's otherwise too close to tell if one is within that margin. Signs are counted likewise. A percentage is null where the mean size is within the margin. Agreement between methods doesn't show that they're right.", "quantities": [{"quantity": "the level above the valence band, in eV", "methods_and_checks": ["DFT, in supercells of 120 to 224 sites, with the screened hybrid HSE06, r²SCAN with 1/ε∞ of exact exchange (DD-r²SCAN), the middle-range hybrid HISS and plain r²SCAN. Each has its own band edges and its own curves, along the line between the two charges' minima. A small v is a vacancy. HSE06's levels passed their lab check, missing 55 measured ones, mostly in Si, Ge and GaN, by 0.13 eV on average (10% of the gap), while HISS's and r²SCAN's failed it. HSE06's differences within a host missed by 0.14 eV, nearly their own mean size, its only three in oxides were about 0.4 eV too shallow, and no gate oxide or silicon nitride was checked."], "members": [{"member": "Zn_Ga", "note": "It lies on site 1 of Ga's 2 kinds (4 O at a mean 1.84 Å in the crystal). Its own record has further notes. It's outside the gap in r²SCAN.", "HSE06": 0.7, "DD-r²SCAN": 1.43, "HISS": 1.23, "r²SCAN": -0.01}, {"member": "Zn_Ga–v_Ga", "note": "It lies on site 1 of Ga's 2 kinds (4 O at a mean 1.84 Å in the crystal) and site 1 of Ga's 2 kinds (4 O at a mean 1.84 Å in the crystal). 0 is never the stable charge. Its own record has further notes. The search for starts, in HSE06 or r²SCAN, met a state well under its own lowest Zn_Ga–v_Ga(+1), at this charge or another, in which the host had rearranged further or another defect had formed. That state wasn't taken as a start.", "HSE06": 1.67, "DD-r²SCAN": 2.53, "HISS": 2.37, "r²SCAN": 0.8}, {"member": "Zn_Ga–H_i", "note": "It lies on site 1 of Ga's 2 kinds (4 O at a mean 1.84 Å in the crystal).", "DD-r²SCAN": 1.41}, {"member": "Li_Ga–Zn_Ga", "note": "It lies on site 1 of Ga's 2 kinds (4 O at a mean 1.84 Å in the crystal) and site 1 of Ga's 2 kinds (4 O at a mean 1.84 Å in the crystal). Its own record has further notes. The search for starts, in HSE06 or r²SCAN, met a state well under its own lowest Li_Ga–Zn_Ga(+1), at this charge or another, in which the host had rearranged further or another defect had formed. That state wasn't taken as a start.", "HSE06": 1.12, "DD-r²SCAN": 1.94, "HISS": 1.78}, {"member": "Be_Ga–Zn_Ga", "note": "It lies on site 1 of Ga's 2 kinds (4 O at a mean 1.84 Å in the crystal) and site 2 of Ga's 2 kinds (6 O at a mean 2.00 Å in the crystal). Its own record has further notes. The search for starts, in HSE06 or r²SCAN, met a state well under its own lowest Be_Ga–Zn_Ga(+1), at this charge or another, in which the host had rearranged further or another defect had formed. That state wasn't taken as a start.", "DD-r²SCAN": 1.36, "r²SCAN": 0.02}, {"member": "C_O–Zn_Ga", "note": "Its own record has further notes. In C_O–Zn_Ga(+1), C has left its site.", "HSE06": 2.54, "DD-r²SCAN": 3.06, "HISS": 3.14, "r²SCAN": 1.43}, {"member": "F_O–Zn_Ga", "note": "It lies on site 1 of Ga's 2 kinds (4 O at a mean 1.84 Å in the crystal) and site 1 of O's 3 kinds (3 Ga at a mean 1.91 Å in the crystal). It's outside the gap in r²SCAN.", "DD-r²SCAN": 1.28, "HISS": 1.08}, {"member": "Al_Ga–Zn_Ga", "note": "It lies on site 1 of Ga's 2 kinds (4 O at a mean 1.84 Å in the crystal) and site 2 of Ga's 2 kinds (6 O at a mean 2.00 Å in the crystal). Its own record has further notes.", "DD-r²SCAN": 1.42, "r²SCAN": 0.01}, {"member": "Si_Ga–Zn_Ga", "note": "It lies on site 1 of Ga's 2 kinds (4 O at a mean 1.84 Å in the crystal) and site 1 of Ga's 2 kinds (4 O at a mean 1.84 Å in the crystal).", "DD-r²SCAN": 1.48, "HISS": 1.28, "r²SCAN": 0.09}, {"member": "S_O–Zn_Ga", "note": "It lies on site 1 of O's 3 kinds (3 Ga at a mean 1.91 Å in the crystal) and site 2 of Ga's 2 kinds (6 O at a mean 2.00 Å in the crystal). 0 is never the stable charge. Its own record has further notes.", "HSE06": 2.29, "DD-r²SCAN": 2.88, "HISS": 2.98}, {"member": "Cl_O–Zn_Ga", "note": "It lies on site 1 of Ga's 2 kinds (4 O at a mean 1.84 Å in the crystal) and site 1 of O's 3 kinds (3 Ga at a mean 1.91 Å in the crystal). It's outside the gap in r²SCAN.", "HSE06": 0.53, "HISS": 1.04}, {"member": "Ca_Ga–Zn_Ga", "note": "It lies on site 1 of Ga's 2 kinds (4 O at a mean 1.84 Å in the crystal) and site 2 of Ga's 2 kinds (6 O at a mean 2.00 Å in the crystal). Its own record has further notes. It's outside the gap in r²SCAN. The search for starts, in HSE06 or r²SCAN, met a state well under its own lowest Ca_Ga–Zn_Ga(+1), at this charge or another, in which the host had rearranged further or another defect had formed. That state wasn't taken as a start."}, {"member": "Ti_Ga–Zn_Ga", "note": "It lies on site 1 of Ga's 2 kinds (4 O at a mean 1.84 Å in the crystal) and site 2 of Ga's 2 kinds (6 O at a mean 2.00 Å in the crystal). Its own record has further notes. It's outside the gap in r²SCAN.", "DD-r²SCAN": 1.38, "HISS": 1.18, "r²SCAN": 0.0}, {"member": "Fe_Ga–Zn_Ga", "note": "It lies on site 1 of Ga's 2 kinds (4 O at a mean 1.84 Å in the crystal) and site 2 of Ga's 2 kinds (6 O at a mean 2.00 Å in the crystal). Its own record has further notes.", "DD-r²SCAN": 0.89, "HISS": 0.8, "r²SCAN": 0.57}, {"member": "Zn_Ga–Zn_Ga", "note": "It lies on site 1 of Ga's 2 kinds (4 O at a mean 1.84 Å in the crystal) and site 1 of Ga's 2 kinds (4 O at a mean 1.84 Å in the crystal).", "HSE06": 1.0, "DD-r²SCAN": 1.66, "HISS": 1.43, "r²SCAN": 0.34}, {"member": "Ge_Ga–Zn_Ga", "note": "It lies on site 1 of Ga's 2 kinds (4 O at a mean 1.84 Å in the crystal) and site 1 of Ga's 2 kinds (4 O at a mean 1.84 Å in the crystal).", "DD-r²SCAN": 1.46, "HISS": 1.26, "r²SCAN": 0.09}, {"member": "Zn_Ga–Zr_Ga", "note": "It lies on site 1 of Ga's 2 kinds (4 O at a mean 1.84 Å in the crystal) and site 2 of Ga's 2 kinds (6 O at a mean 2.00 Å in the crystal). Its own record has further notes.", "DD-r²SCAN": 1.39, "r²SCAN": 0.01}, {"member": "In_Ga–Zn_Ga", "note": "It lies on site 1 of Ga's 2 kinds (4 O at a mean 1.84 Å in the crystal) and site 2 of Ga's 2 kinds (6 O at a mean 2.00 Å in the crystal). Its own record has further notes. It's outside the gap in r²SCAN.", "DD-r²SCAN": 1.41, "r²SCAN": -0.03}]}, {"quantity": "the mean of the two charges' relaxation energies, in eV", "methods_and_checks": ["DFT, in supercells of 120 to 224 sites, with the screened hybrid HSE06, r²SCAN with 1/ε∞ of exact exchange (DD-r²SCAN), the middle-range hybrid HISS and plain r²SCAN. Each has its own band edges and its own curves, along the line between the two charges' minima. A small v is a vacancy. These missed their lab check: 20 in HSE06, mostly in GaN, were too large by 0.17 eV on average (53% of their mean), as an offset and not a factor, though changes within a host were good to 28%."], "members": [{"member": "Zn_Ga", "note": "It lies on site 1 of Ga's 2 kinds (4 O at a mean 1.84 Å in the crystal). Its own record has further notes. HSE06's and r²SCAN's rest on an extended curve.", "DD-r²SCAN": 1.32, "HISS": 1.39}, {"member": "Zn_Ga–v_Ga", "note": "It lies on site 1 of Ga's 2 kinds (4 O at a mean 1.84 Å in the crystal) and site 1 of Ga's 2 kinds (4 O at a mean 1.84 Å in the crystal). 0 is never the stable charge. Its own record has further notes. r²SCAN's rests on an extended curve.", "HSE06": 1.29, "DD-r²SCAN": 1.37, "HISS": 1.42}, {"member": "Zn_Ga–H_i", "note": "It lies on site 1 of Ga's 2 kinds (4 O at a mean 1.84 Å in the crystal). HSE06's and r²SCAN's rest on an extended curve.", "DD-r²SCAN": 1.31, "HISS": 1.39}, {"member": "Li_Ga–Zn_Ga", "note": "It lies on site 1 of Ga's 2 kinds (4 O at a mean 1.84 Å in the crystal) and site 1 of Ga's 2 kinds (4 O at a mean 1.84 Å in the crystal). Its own record has further notes. r²SCAN's rests on an extended curve.", "HSE06": 1.26, "DD-r²SCAN": 1.41, "HISS": 1.48}, {"member": "Be_Ga–Zn_Ga", "note": "It lies on site 1 of Ga's 2 kinds (4 O at a mean 1.84 Å in the crystal) and site 2 of Ga's 2 kinds (6 O at a mean 2.00 Å in the crystal). Its own record has further notes. HSE06's and r²SCAN's rest on an extended curve.", "HSE06": 1.12, "DD-r²SCAN": 1.33, "HISS": 1.42, "r²SCAN": 0.48}, {"member": "C_O–Zn_Ga", "note": "Its own record has further notes. In C_O–Zn_Ga(+1), C has left its site. HSE06's, DD-r²SCAN's, HISS's and r²SCAN's rest on an extended curve.", "HSE06": 2.82, "DD-r²SCAN": 3.19, "HISS": 3.33}, {"member": "F_O–Zn_Ga", "note": "It lies on site 1 of Ga's 2 kinds (4 O at a mean 1.84 Å in the crystal) and site 1 of O's 3 kinds (3 Ga at a mean 1.91 Å in the crystal). HSE06's and r²SCAN's rest on an extended curve.", "HSE06": 1.18, "DD-r²SCAN": 1.31, "HISS": 1.39}, {"member": "Al_Ga–Zn_Ga", "note": "It lies on site 1 of Ga's 2 kinds (4 O at a mean 1.84 Å in the crystal) and site 2 of Ga's 2 kinds (6 O at a mean 2.00 Å in the crystal). Its own record has further notes. HSE06's and r²SCAN's rest on an extended curve.", "DD-r²SCAN": 1.31, "HISS": 1.38}, {"member": "Si_Ga–Zn_Ga", "note": "It lies on site 1 of Ga's 2 kinds (4 O at a mean 1.84 Å in the crystal) and site 1 of Ga's 2 kinds (4 O at a mean 1.84 Å in the crystal). HSE06's and r²SCAN's rest on an extended curve.", "DD-r²SCAN": 1.32, "HISS": 1.39}, {"member": "S_O–Zn_Ga", "note": "It lies on site 1 of O's 3 kinds (3 Ga at a mean 1.91 Å in the crystal) and site 2 of Ga's 2 kinds (6 O at a mean 2.00 Å in the crystal). 0 is never the stable charge. Its own record has further notes. HSE06's, DD-r²SCAN's, HISS's and r²SCAN's rest on an extended curve.", "HSE06": 2.52, "DD-r²SCAN": 2.81, "HISS": 2.99, "r²SCAN": 2.09}, {"member": "Cl_O–Zn_Ga", "note": "It lies on site 1 of Ga's 2 kinds (4 O at a mean 1.84 Å in the crystal) and site 1 of O's 3 kinds (3 Ga at a mean 1.91 Å in the crystal). HSE06's and r²SCAN's rest on an extended curve.", "HSE06": 1.18, "DD-r²SCAN": 1.29, "HISS": 1.36, "r²SCAN": 0.41}, {"member": "Ca_Ga–Zn_Ga", "note": "It lies on site 1 of Ga's 2 kinds (4 O at a mean 1.84 Å in the crystal) and site 2 of Ga's 2 kinds (6 O at a mean 2.00 Å in the crystal). Its own record has further notes. HSE06's and r²SCAN's rest on an extended curve."}, {"member": "Ti_Ga–Zn_Ga", "note": "It lies on site 1 of Ga's 2 kinds (4 O at a mean 1.84 Å in the crystal) and site 2 of Ga's 2 kinds (6 O at a mean 2.00 Å in the crystal). Its own record has further notes. HSE06's and r²SCAN's rest on an extended curve.", "HSE06": 1.18, "DD-r²SCAN": 1.31, "HISS": 1.38}, {"member": "Fe_Ga–Zn_Ga", "note": "It lies on site 1 of Ga's 2 kinds (4 O at a mean 1.84 Å in the crystal) and site 2 of Ga's 2 kinds (6 O at a mean 2.00 Å in the crystal). Its own record has further notes. r²SCAN's rests on an extended curve.", "HSE06": 1.01, "DD-r²SCAN": 0.92, "r²SCAN": 0.92}, {"member": "Zn_Ga–Zn_Ga", "note": "It lies on site 1 of Ga's 2 kinds (4 O at a mean 1.84 Å in the crystal) and site 1 of Ga's 2 kinds (4 O at a mean 1.84 Å in the crystal). r²SCAN's rests on an extended curve.", "HSE06": 1.3, "DD-r²SCAN": 1.43, "HISS": 1.52, "r²SCAN": 0.99}, {"member": "Ge_Ga–Zn_Ga", "note": "It lies on site 1 of Ga's 2 kinds (4 O at a mean 1.84 Å in the crystal) and site 1 of Ga's 2 kinds (4 O at a mean 1.84 Å in the crystal). HSE06's and r²SCAN's rest on an extended curve.", "DD-r²SCAN": 1.3, "HISS": 1.38, "r²SCAN": 0.7}, {"member": "Zn_Ga–Zr_Ga", "note": "It lies on site 1 of Ga's 2 kinds (4 O at a mean 1.84 Å in the crystal) and site 2 of Ga's 2 kinds (6 O at a mean 2.00 Å in the crystal). Its own record has further notes. HSE06's and r²SCAN's rest on an extended curve.", "DD-r²SCAN": 1.31, "HISS": 1.38}, {"member": "In_Ga–Zn_Ga", "note": "It lies on site 1 of Ga's 2 kinds (4 O at a mean 1.84 Å in the crystal) and site 2 of Ga's 2 kinds (6 O at a mean 2.00 Å in the crystal). Its own record has further notes. r²SCAN's rests on an extended curve.", "HISS": 1.31}]}, {"quantity": "the classical barrier to capturing an electron, in eV, where the level is in the gap and the curves give one under 2.5", "methods_and_checks": ["DFT, in supercells of 120 to 224 sites, with the screened hybrid HSE06, r²SCAN with 1/ε∞ of exact exchange (DD-r²SCAN), the middle-range hybrid HISS and plain r²SCAN. Each has its own band edges and its own curves, along the line between the two charges' minima. A small v is a vacancy. These missed their lab check: half of 16 in HSE06 were 0.12 to 2.3 eV where the measured activation energy is under 0.09, so a high one doesn't show that the real capture is slow."], "members": [{"member": "Zn_Ga", "note": "It lies on site 1 of Ga's 2 kinds (4 O at a mean 1.84 Å in the crystal). Its own record has further notes. HSE06's, DD-r²SCAN's and HISS's rest on an extended curve."}, {"member": "Zn_Ga–v_Ga", "note": "It lies on site 1 of Ga's 2 kinds (4 O at a mean 1.84 Å in the crystal) and site 1 of Ga's 2 kinds (4 O at a mean 1.84 Å in the crystal). 0 is never the stable charge. Its own record has further notes."}, {"member": "Zn_Ga–H_i", "note": "It lies on site 1 of Ga's 2 kinds (4 O at a mean 1.84 Å in the crystal)."}, {"member": "Li_Ga–Zn_Ga", "note": "It lies on site 1 of Ga's 2 kinds (4 O at a mean 1.84 Å in the crystal) and site 1 of Ga's 2 kinds (4 O at a mean 1.84 Å in the crystal). Its own record has further notes. HSE06's, DD-r²SCAN's, HISS's and r²SCAN's rest on an extended curve."}, {"member": "Be_Ga–Zn_Ga", "note": "It lies on site 1 of Ga's 2 kinds (4 O at a mean 1.84 Å in the crystal) and site 2 of Ga's 2 kinds (6 O at a mean 2.00 Å in the crystal). Its own record has further notes. r²SCAN's rests on an extended curve."}, {"member": "C_O–Zn_Ga", "note": "Its own record has further notes. In C_O–Zn_Ga(+1), C has left its site. DD-r²SCAN's and r²SCAN's rest on an extended curve."}, {"member": "F_O–Zn_Ga", "note": "It lies on site 1 of Ga's 2 kinds (4 O at a mean 1.84 Å in the crystal) and site 1 of O's 3 kinds (3 Ga at a mean 1.91 Å in the crystal)."}, {"member": "Al_Ga–Zn_Ga", "note": "It lies on site 1 of Ga's 2 kinds (4 O at a mean 1.84 Å in the crystal) and site 2 of Ga's 2 kinds (6 O at a mean 2.00 Å in the crystal). Its own record has further notes. HSE06's, DD-r²SCAN's, HISS's and r²SCAN's rest on an extended curve."}, {"member": "Si_Ga–Zn_Ga", "note": "It lies on site 1 of Ga's 2 kinds (4 O at a mean 1.84 Å in the crystal) and site 1 of Ga's 2 kinds (4 O at a mean 1.84 Å in the crystal)."}, {"member": "S_O–Zn_Ga", "note": "It lies on site 1 of O's 3 kinds (3 Ga at a mean 1.91 Å in the crystal) and site 2 of Ga's 2 kinds (6 O at a mean 2.00 Å in the crystal). 0 is never the stable charge. Its own record has further notes. HSE06's, DD-r²SCAN's, HISS's and r²SCAN's rest on an extended curve.", "HSE06": 0.09, "DD-r²SCAN": 0.01, "r²SCAN": 0.09}, {"member": "Cl_O–Zn_Ga", "note": "It lies on site 1 of Ga's 2 kinds (4 O at a mean 1.84 Å in the crystal) and site 1 of O's 3 kinds (3 Ga at a mean 1.91 Å in the crystal)."}, {"member": "Ca_Ga–Zn_Ga", "note": "It lies on site 1 of Ga's 2 kinds (4 O at a mean 1.84 Å in the crystal) and site 2 of Ga's 2 kinds (6 O at a mean 2.00 Å in the crystal). Its own record has further notes. HSE06's rests on an extended curve."}, {"member": "Ti_Ga–Zn_Ga", "note": "It lies on site 1 of Ga's 2 kinds (4 O at a mean 1.84 Å in the crystal) and site 2 of Ga's 2 kinds (6 O at a mean 2.00 Å in the crystal). Its own record has further notes."}, {"member": "Fe_Ga–Zn_Ga", "note": "It lies on site 1 of Ga's 2 kinds (4 O at a mean 1.84 Å in the crystal) and site 2 of Ga's 2 kinds (6 O at a mean 2.00 Å in the crystal). Its own record has further notes. HSE06's, HISS's and r²SCAN's rest on an extended curve."}, {"member": "Zn_Ga–Zn_Ga", "note": "It lies on site 1 of Ga's 2 kinds (4 O at a mean 1.84 Å in the crystal) and site 1 of Ga's 2 kinds (4 O at a mean 1.84 Å in the crystal)."}, {"member": "Ge_Ga–Zn_Ga", "note": "It lies on site 1 of Ga's 2 kinds (4 O at a mean 1.84 Å in the crystal) and site 1 of Ga's 2 kinds (4 O at a mean 1.84 Å in the crystal)."}, {"member": "Zn_Ga–Zr_Ga", "note": "It lies on site 1 of Ga's 2 kinds (4 O at a mean 1.84 Å in the crystal) and site 2 of Ga's 2 kinds (6 O at a mean 2.00 Å in the crystal). Its own record has further notes."}, {"member": "In_Ga–Zn_Ga", "note": "It lies on site 1 of Ga's 2 kinds (4 O at a mean 1.84 Å in the crystal) and site 2 of Ga's 2 kinds (6 O at a mean 2.00 Å in the crystal). Its own record has further notes. HSE06's, DD-r²SCAN's and HISS's rest on an extended curve."}]}, {"quantity": "the classical barrier to capturing a hole, in eV, where the level is in the gap and the curves give one under 2.5", "methods_and_checks": ["DFT, in supercells of 120 to 224 sites, with the screened hybrid HSE06, r²SCAN with 1/ε∞ of exact exchange (DD-r²SCAN), the middle-range hybrid HISS and plain r²SCAN. Each has its own band edges and its own curves, along the line between the two charges' minima. A small v is a vacancy. These missed their lab check: half of 16 in HSE06 were 0.12 to 2.3 eV where the measured activation energy is under 0.09, so a high one doesn't show that the real capture is slow."], "members": [{"member": "Zn_Ga", "note": "It lies on site 1 of Ga's 2 kinds (4 O at a mean 1.84 Å in the crystal). Its own record has further notes. HSE06's and DD-r²SCAN's rest on an extended curve.", "HSE06": 0.03, "DD-r²SCAN": 0.02, "HISS": 0.0}, {"member": "Zn_Ga–v_Ga", "note": "It lies on site 1 of Ga's 2 kinds (4 O at a mean 1.84 Å in the crystal) and site 1 of Ga's 2 kinds (4 O at a mean 1.84 Å in the crystal). 0 is never the stable charge. Its own record has further notes. HSE06's, DD-r²SCAN's and r²SCAN's rest on an extended curve.", "r²SCAN": 0.01}, {"member": "Zn_Ga–H_i", "note": "It lies on site 1 of Ga's 2 kinds (4 O at a mean 1.84 Å in the crystal). HSE06's, DD-r²SCAN's and r²SCAN's rest on an extended curve.", "HSE06": 0.03, "DD-r²SCAN": 0.02, "HISS": 0.0}, {"member": "Li_Ga–Zn_Ga", "note": "It lies on site 1 of Ga's 2 kinds (4 O at a mean 1.84 Å in the crystal) and site 1 of Ga's 2 kinds (4 O at a mean 1.84 Å in the crystal). Its own record has further notes. DD-r²SCAN's, HISS's and r²SCAN's rest on an extended curve.", "HSE06": 0.0, "DD-r²SCAN": 0.06, "HISS": 0.02, "r²SCAN": 0.09}, {"member": "Be_Ga–Zn_Ga", "note": "It lies on site 1 of Ga's 2 kinds (4 O at a mean 1.84 Å in the crystal) and site 2 of Ga's 2 kinds (6 O at a mean 2.00 Å in the crystal). Its own record has further notes. HSE06's, DD-r²SCAN's, HISS's and r²SCAN's rest on an extended curve.", "DD-r²SCAN": 0.0, "HISS": 0.01}, {"member": "C_O–Zn_Ga", "note": "Its own record has further notes. In C_O–Zn_Ga(+1), C has left its site.", "r²SCAN": 0.0}, {"member": "F_O–Zn_Ga", "note": "It lies on site 1 of Ga's 2 kinds (4 O at a mean 1.84 Å in the crystal) and site 1 of O's 3 kinds (3 Ga at a mean 1.91 Å in the crystal). HSE06's and DD-r²SCAN's rest on an extended curve.", "HSE06": 0.06, "DD-r²SCAN": 0.0, "HISS": 0.01}, {"member": "Al_Ga–Zn_Ga", "note": "It lies on site 1 of Ga's 2 kinds (4 O at a mean 1.84 Å in the crystal) and site 2 of Ga's 2 kinds (6 O at a mean 2.00 Å in the crystal). Its own record has further notes. HSE06's, DD-r²SCAN's and r²SCAN's rest on an extended curve.", "HSE06": 0.03, "DD-r²SCAN": 0.02, "HISS": 0.0}, {"member": "Si_Ga–Zn_Ga", "note": "It lies on site 1 of Ga's 2 kinds (4 O at a mean 1.84 Å in the crystal) and site 1 of Ga's 2 kinds (4 O at a mean 1.84 Å in the crystal). HSE06's, DD-r²SCAN's and r²SCAN's rest on an extended curve.", "HSE06": 0.02, "DD-r²SCAN": 0.02, "HISS": 0.0}, {"member": "S_O–Zn_Ga", "note": "It lies on site 1 of O's 3 kinds (3 Ga at a mean 1.91 Å in the crystal) and site 2 of Ga's 2 kinds (6 O at a mean 2.00 Å in the crystal). 0 is never the stable charge. Its own record has further notes. r²SCAN's rests on an extended curve.", "HSE06": 0.01, "DD-r²SCAN": 0.02, "HISS": 0.0}, {"member": "Cl_O–Zn_Ga", "note": "It lies on site 1 of Ga's 2 kinds (4 O at a mean 1.84 Å in the crystal) and site 1 of O's 3 kinds (3 Ga at a mean 1.91 Å in the crystal). HSE06's and DD-r²SCAN's rest on an extended curve.", "HSE06": 0.06, "DD-r²SCAN": 0.0, "HISS": 0.01}, {"member": "Ca_Ga–Zn_Ga", "note": "It lies on site 1 of Ga's 2 kinds (4 O at a mean 1.84 Å in the crystal) and site 2 of Ga's 2 kinds (6 O at a mean 2.00 Å in the crystal). Its own record has further notes. HSE06's rests on an extended curve."}, {"member": "Ti_Ga–Zn_Ga", "note": "It lies on site 1 of Ga's 2 kinds (4 O at a mean 1.84 Å in the crystal) and site 2 of Ga's 2 kinds (6 O at a mean 2.00 Å in the crystal). Its own record has further notes. HSE06's and DD-r²SCAN's rest on an extended curve.", "DD-r²SCAN": 0.01, "HISS": 0.0}, {"member": "Fe_Ga–Zn_Ga", "note": "It lies on site 1 of Ga's 2 kinds (4 O at a mean 1.84 Å in the crystal) and site 2 of Ga's 2 kinds (6 O at a mean 2.00 Å in the crystal). Its own record has further notes. DD-r²SCAN's and r²SCAN's rest on an extended curve.", "HSE06": 0.02, "DD-r²SCAN": 0.0, "HISS": 0.01, "r²SCAN": 0.03}, {"member": "Zn_Ga–Zn_Ga", "note": "It lies on site 1 of Ga's 2 kinds (4 O at a mean 1.84 Å in the crystal) and site 1 of Ga's 2 kinds (4 O at a mean 1.84 Å in the crystal). r²SCAN's rests on an extended curve.", "HSE06": 0.0, "DD-r²SCAN": 0.07, "HISS": 0.01, "r²SCAN": 0.07}, {"member": "Ge_Ga–Zn_Ga", "note": "It lies on site 1 of Ga's 2 kinds (4 O at a mean 1.84 Å in the crystal) and site 1 of Ga's 2 kinds (4 O at a mean 1.84 Å in the crystal). HSE06's, DD-r²SCAN's and r²SCAN's rest on an extended curve.", "HSE06": 0.02, "DD-r²SCAN": 0.02, "HISS": 0.0}, {"member": "Zn_Ga–Zr_Ga", "note": "It lies on site 1 of Ga's 2 kinds (4 O at a mean 1.84 Å in the crystal) and site 2 of Ga's 2 kinds (6 O at a mean 2.00 Å in the crystal). Its own record has further notes. HSE06's, DD-r²SCAN's and r²SCAN's rest on an extended curve.", "DD-r²SCAN": 0.01, "HISS": 0.0}, {"member": "In_Ga–Zn_Ga", "note": "It lies on site 1 of Ga's 2 kinds (4 O at a mean 1.84 Å in the crystal) and site 2 of Ga's 2 kinds (6 O at a mean 2.00 Å in the crystal). Its own record has further notes. DD-r²SCAN's rests on an extended curve.", "HSE06": 0.02, "DD-r²SCAN": 0.02, "HISS": 0.0}]}]}